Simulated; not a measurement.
{"formula": "Li2MnO2", "space_group": "P-3m1", "property": "magnetic ground state among collinear orders", "method": {"name": "r²SCAN+U (U = 1.7 eV on Mn)", "program": "dft", "known_error": "On oxides and halides with a U in our tests, it told rightly whether a magnet has a net moment or is an antiferromagnet in 158 of 184, missed measured ordered moments by 0.3 μB on average, and gave an order to 10 of 11 that really have none. Its competing phases and elements may have used one too. Put on one zero, their energies agreed within 0.13 meV per atom in nine of ten, but about one magnetic run in fifty ended in another state."}, "notes": ["The moments are spins alone, and a site's is that within a sphere whose radius is about 0.4 of its atom's shortest bond.", "In our tests on oxides of divalent Mn or Ni, the gap in r²SCAN with a U was mostly too narrow, by up to 1.8 eV."], "caution": "Some of these results are doubtful; see the notes after them.", "values": {"magnetic_order": "antiferromagnetic", "kind_of_order_is_decided_in_this_method": true, "net_moment_μB_per_formula_unit": 0.0, "site_moments_μB": {"Mn": [4.28, -4.28], "O": [0.03, -0.03]}, "list_of_orders": [{"order": "the ground state's order (spins opposed in 2/3 of the Mn–Mn pairs at 3.18 Å, all at 5.25 Å and 1/3 at 5.51 Å)", "energy_meV_per_magnetic_atom": -17.8}, {"order": "spins opposed in 2/3 of the Mn–Mn pairs at 3.18 Å, all at 5.25 Å and 2/3 at 5.51 Å", "energy_meV_per_magnetic_atom": -17.3}, {"order": "spins opposed in 2/3 of the Mn–Mn pairs at 3.18 Å, none at 5.25 Å and 1/3 at 5.51 Å", "energy_meV_per_magnetic_atom": -17.3}, {"order": "spins opposed in 2/3 of the Mn–Mn pairs at 3.18 Å, none at 5.25 Å and 2/3 at 5.51 Å", "energy_meV_per_magnetic_atom": -17.1}, {"order": "parallel spins", "energy_meV_per_magnetic_atom": 0}]}, "structure": {"cell": {"a": 3.169, "c": 5.268}, "sites": [["Li", "2d", "1/3", "2/3", 0.3703], ["Mn", "1a", 0, 0, 0], ["O", "2d", "1/3", "2/3", 0.7519]], "relaxed_in": "r²SCAN+U (U = 1.7 eV on Mn)", "starting_structure": "a measured one from the Crystallography Open Database"}, "ground_state": {"method": "r²SCAN+U", "program": "dft", "energy_above_hull_meV_per_atom": 6}, "notes_on_the_results": {"notes": ["By their coarse meshes of k-points, the list's energies can be several meV off.", "Spins are opposed in 2/3 of the Mn–Mn pairs at 3.17 Å.", "This is the lowest state found from six collinear starts. The list's distances and energies, per Mn, are from rougher runs with fewer k-points, on the structure relaxed from parallel spins. With the two compared states relaxed and with the full k-points, this state lies 19.6 meV per Mn below parallel spins. The list leaves out further states, from −1.4 up.", "By our own fit to the orders' energies, the Mn–Mn pairs at 3.18 Å favour opposed spins, yet this order has 1/3 of them parallel. So a non-collinear order, which this search leaves out, may be lower on the undistorted crystal, although this order's distortion can make up for that.", "In its magnetic order, a distortion shifts atoms by up to 0.02 Å, which is averaged out in the structure that is given."]}}